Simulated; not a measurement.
{"formula": "AgCoI4", "space_group": "I-4", "property": "magnetic ground state among collinear orders", "method": {"name": "r²SCAN+U+rVV10 (U = 2.3 eV on Co)", "program": "dft", "known_error": "On oxides and halides with a U in our tests, it told rightly whether a magnet has a net moment or is an antiferromagnet in 158 of 184, missed measured ordered moments by 0.3 μB on average, and gave an order to 10 of 11 that really have none. Its competing phases and elements may have used any of our builds. Put on one zero, their energies agreed within 0.13 meV per atom in nine of ten, but about one magnetic run in fifty ended in another state."}, "notes": ["The moments are spins alone, and a site's is that within a sphere whose radius is about 0.4 of its atom's shortest bond.", "The values with spin–orbit coupling rest on a further run, with no atom moved and the spins started along c. All the others leave it out.", "The polarisation is averaged over about 0.1 eV.", "Moments that are too large can reverse the polarisation's sign, as they do in iron."], "caution": "Some of these results are doubtful; see the notes after them.", "values": {"magnetic_order": "ferromagnetic", "kind_of_order_is_decided_in_this_method": true, "net_moment_μB_per_formula_unit": 2.16, "magnetisation_T": 0.12, "site_moments_μB": {"Ag": -0.07, "Co": 2.51, "I": -0.06}, "spin_polarisation_at_fermi_level_percent": 59, "with_spin_orbit": {"sizes_of_spin_moments_μB": {"Co": 2.52}, "net_spin_moment_μB_per_formula_unit": 2.41}, "without_it_on_the_same_k_points": {"sizes_of_spin_moments_μB": {"Co": 2.52}, "net_spin_moment_μB_per_formula_unit": 2.25}, "list_of_orders": [{"order": "parallel spins", "energy_meV_per_magnetic_atom": 0}, {"order": "spins opposed in 1/4 of the Co–Co pairs at 5.96 Å and 1/4 at 7.29 Å", "energy_meV_per_magnetic_atom": 18.3}, {"order": "spins opposed in all of the Co–Co pairs at 5.96 Å and half at 7.29 Å", "energy_meV_per_magnetic_atom": 25}, {"order": "spins opposed in half of the Co–Co pairs at 5.96 Å and half at 7.29 Å", "energy_meV_per_magnetic_atom": 35}]}, "structure": {"cell": {"a": 5.948, "c": 11.956}, "sites": [["Ag", "2a", 0, 0, 0], ["Co", "2c", 0, 0.5, 0.25], ["I", "8g", 0.2332, 0.223, 0.3695]], "relaxed_in": "r²SCAN+U+rVV10 (U = 2.3 eV on Co)", "starting_structure": "a guess, made by putting other elements into a structure that a learned potential had relaxed, and scaling its cell"}, "ground_state": {"method": "r²SCAN+U+rVV10", "program": "dft", "energy_above_hull_meV_per_atom": 80}, "notes_on_the_results": {"notes": ["By their coarse meshes of k-points, the list's energies can be several meV off.", "This is the lowest state found from 18 collinear starts. The list's distances and energies, per Co, are from rougher runs with fewer k-points, on the structure relaxed from parallel spins. With the two compared states relaxed and with the full k-points, the best other state of short period (spins opposed in all of the pairs at 5.96 Å and half at 7.29 Å) lies 31 meV per Co higher. An order that turns over less often, as with two layers up and two down, or unevenly, as with one spin in four, lies closer to parallel spins, at +19.7 meV per Co with the full k-points, but isn't counted as the best other state. The list leaves out further states, from +42 up.", "The electrons with a U may settle in several states, and this is the lowest that a search found in this cell.", "It isn't a half-metal: the minority spin has a gap of 1.94 eV, but the Fermi level lies 0.12 eV below it.", "The crystal comes out as a metal with its U, which suits insulators: a U favours moments, and an order of charges or orbitals that would open a gap can be missed."]}}